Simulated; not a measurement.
{"formula": "K2Fe2CrSe4", "space_group": "C2/m", "property": "refractive index and optical absorption", "method": {"name": "r²SCAN by independent particles, moved to HSE06's gap, without excitons, local fields, phonons or spin–orbit coupling", "program": "dft", "known_error": "We have no test on magnets, and in our tests on 54 other crystals with direct gaps over 1.2 eV, it missed the refractive index measured below the gap by 3% on average."}, "notes": ["HSE06 can open a false gap in a magnetic chalcogenide, pnictide or intermetallic compound of V, Cr, Fe, Co or Ni that is really a metal, or make a real gap far too wide: in one of our tests three times the measured one.", "The onsets share the error of HSE06's gap. In our tests on 44 magnetic insulators of 3d metals, HSE06 missed the measured gap, mostly an edge of absorption, by 0.7 eV on average, and was usually too wide.", "The remaining notes are on the crystal's structure and ground state.", "r²SCAN's large moments can open a gap in a chalcogenide or pnictide of Fe, Co or Ni that is really a metal, as FeSe is, though a real gap may also be over twice as wide.", "r²SCAN can choose the wrong magnetic order, or give one to a crystal that really has none.", "r²SCAN puts the magnetic metals Cr, Fe and Co too low in energy beside many of their compounds, so this crystal's energy above the hull may be too high."], "caution": "Some of these results are doubtful; see the notes after them.", "structure": {"cell": {"a": 15.052, "b": 3.826, "c": 7.741, "beta": 108.4}, "sites": [["K", "4i", 0.1236, 0, 0.5408], ["Fe", "4i", 0.3142, 0, 0.0081], ["Cr", "2a", 0, 0, 0], ["Se", "4i", 0.2069, 0, 0.201], ["Se", "4i", 0.4766, 0, 0.2095]], "relaxed_in": "r²SCAN", "starting_structure": "a calculated one from the Alexandria database"}, "values": {"refractive_index_at_long_wavelengths": 2.62, "electronic_permittivity": 6.98, "refractive_index_at_589_nm": 2.61, "refractive_index_at_589_nm_by_polarisation": {"along a": 2.46, "perpendicular to the ab plane": 2.37, "along b": 3.0}, "birefringence_at_long_wavelengths": 0.735, "birefringence_at_589_nm": 0.63, "abbe_number": null, "onset_of_direct_absorption_at_1_per_μm_eV": 1.53, "onset_above_band_gap_eV": 0.0, "onset_of_direct_absorption_at_10_per_μm_eV": 1.74, "direct_absorption_at_589_nm_per_μm": 17, "efficiency_of_an_ideal_solar_cell_0.5_μm_thick_by_direct_absorption_percent": 31.7}, "ground_state": {"method": "r²SCAN", "program": "dft", "energy_above_hull_meV_per_atom": 41, "magnetic_order": "antiferromagnetic", "kind_of_order_is_decided_in_this_method": false}, "notes_on_the_results": {"notes": ["Every transition is moved up by 1.20 eV, which makes the least direct gap 1.53 eV, as in HSE06. That is also its band gap.", "The transition across r²SCAN's least direct gap is weak: its Kane energy 2|p|²/m is 0.49 eV, as a mean over polarisations. The first transition at that point whose mean Kane energy is 1 eV or more lies 2.70 eV higher.", "Some polarisation reaches 1 per μm at 1.53 eV, and at 1.74 eV all of them do, a spread of 0.21 eV. The first polarisation lies at 4° from a and the last along b, 90° apart.", "Up to 9 eV, the mean ε₂, smoothed by 0.1 eV, has peaks of 5.3 at 1.8 eV, 4.9 at 3.1 eV, 6.7 at 6.2 eV and 5.8 at 9.0 eV.", "Light of 589 nm lies above the direct gap, so the index there is the real part of a complex one, which we haven't tested and which can change fast with the wavelength. The mean index doesn't rise from 656 nm to 486, where it is 2.71 and 2.62, so it has no Abbe number.", "The mean indices, the absorption, its onsets and the efficiency are from n and k averaged over the three principal polarisations, whose permittivities are the eigenvalues of the complex tensor. The electronic permittivity is the mean of those eigenvalues in the static limit, and so needn't be the mean index squared. At 589 nm the three polarisations have indices of 2.36, 2.47 and 3.00, and coefficients 4πk/λ of 1.7, 33 and 17 per μm. The principal polarisations aren't all linear here, so their indices differ from those of linear ones, which give the birefringence. The onsets that are given for single polarisations are for linear ones, which needn't be these. Where the polarisations differ much, a real film or powder can be far from their mean, depending on its grains' size and orientation.", "Sunlight (AM1.5G) offers 28.0 mA/cm² above the band gap of 1.53 eV, of which a film 500 nm thick on a mirror, with no reflection at its front, absorbs 27.9. With only the radiative loss of a perfect absorber with that gap, a film's efficiency would be 31.7%. That is as uncertain as the absorption near the edge.", "The shift exceeds the gap that it corrects, so the strength of the absorption near the edge is uncertain. Where that absorption is strong, the index is uncertain too, even at long wavelengths. In a magnet one shift for all transitions is crude, and those within an ion's own shell, which colour many such crystals, are missing.", "The remaining notes are on the crystal's structure and ground state.", "The magnetic order is undecided, since the lowest states are too close to rank with confidence."]}, "run_times": {"this_property": ["HSE06 single point with band energies (18 atoms, 24 k-points, bands at 10 k-points, spin-polarised): 51 s on 16 vCPUs (AMD EPYC).", "HSE06 single point with band energies (18 atoms, 24 k-points, bands at 10 k-points, spin-polarised): 52 s on 32 vCPUs (AMD EPYC).", "PBEsol+U single point, 2 runs (18 atoms, 12 k-points, spin-polarised): 8 s each on 4 vCPUs (AMD EPYC).", "PBEsol+U search for the lowest filling of the orbitals (18 atoms, 12 k-points, spin-polarised, light settings): 2.8 min on 4 vCPUs (AMD EPYC).", "r²SCAN single point with independent-particle optics (18 atoms, 120 k-points, 60-point k-mesh for the optics, 237 bands, k·p interpolation between the k-points, spin-polarised): 2.9 min on 16 vCPUs (Intel Xeon).", "r²SCAN single point with independent-particle optics (18 atoms, 120 k-points, 1 k-point for the optics, 53 empty bands, spin-polarised): 61 s on 16 vCPUs (Intel Xeon).", "Together these used 1.9 vCPU-hours."]}}